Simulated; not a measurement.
{"material": "amorphous Ge₁₃S₄₉Se₂₇Te₁₁", "nominal_atomic_percent": {"Ge": 13.0, "S": 49.0, "Se": 27.0, "Te": 11.0}, "how_its_cells_were_made": "A learned potential (a NEP) cooled 6 melts of about 100 atoms (starting temperature 1200 K) at 0.7 K/ps, under 0.3 GPa, and another, PET-MAD, annealed them. VASP, in r²SCAN+rVV10 without spin, then relaxed each glass's atoms and volume at 0 K. The melts were cooled under a load, which was chosen to bring six trial glasses near their measured densities. So fast a quench leaves more disorder than a real glass has, and the composition may really crystallise or unmix.", "cell": "Number 6 of 6. One cell's values scatter about the glass's.", "atoms_in_the_cell": {"Ge": 13, "S": 49, "Se": 27, "Te": 11}, "structure": {"method": "A learned potential's quench, last relaxed in r²SCAN+rVV10 by our DFT code.", "cubic_cell_side_angstrom": 14.38, "positions_angstrom": {"Ge": [[12.33, 0.69, 13.66], [5.71, 11.58, 2.88], [5.28, 9.26, 12.8], [3.97, 7.55, 10.59], [6.63, 13.66, 12.32], [3.86, 12.2, 14.23], [8.91, 3.11, 3.02], [11.54, 3.4, 0.91], [10.02, 12.8, 12.74], [8.36, 4.4, 14.29], [7.71, 2.64, 6.18], [8.75, 9.98, 2.8], [3.42, 0.37, 12.19]], "S": [[12.3, 8.37, 6.64], [0.07, 11.64, 9.16], [10.77, 4.34, 2.77], [4.99, 12.17, 12.27], [11.0, 3.29, 8.95], [13.18, 13.02, 13.93], [8.2, 10.58, 6.65], [7.43, 13.35, 10.24], [3.29, 13.92, 10.13], [11.37, 12.15, 0.06], [1.78, 3.04, 3.65], [11.27, 1.21, 1.16], [6.36, 11.15, 7.32], [10.44, 4.23, 13.51], [5.47, 1.15, 12.76], [4.49, 12.05, 4.71], [4.87, 10.51, 6.04], [2.23, 13.69, 13.75], [7.88, 11.37, 10.65], [4.26, 9.69, 10.63], [1.65, 13.82, 3.53], [5.63, 9.39, 2.28], [7.11, 8.65, 3.55], [1.38, 13.61, 5.56], [12.92, 3.55, 9.4], [12.08, 6.78, 10.22], [1.83, 6.92, 10.2], [7.98, 6.22, 1.11], [4.58, 6.93, 12.62], [8.87, 9.69, 0.55], [10.64, 7.48, 3.03], [4.99, 13.2, 1.5], [2.62, 2.75, 0.24], [13.74, 2.26, 13.13], [8.13, 13.16, 13.88], [13.14, 6.74, 13.61], [9.05, 7.98, 12.25], [12.55, 8.7, 13.37], [1.14, 9.05, 7.15], [6.23, 0.99, 6.07], [9.9, 11.34, 11.03], [3.79, 5.77, 5.91], [7.78, 2.65, 1.16], [12.4, 4.75, 6.25], [13.99, 7.61, 7.4], [2.22, 8.02, 3.98], [9.69, 1.61, 6.01], [13.92, 10.25, 10.51], [1.09, 6.33, 3.98]], "Se": [[7.05, 4.41, 12.34], [3.82, 6.02, 1.53], [12.89, 0.79, 7.17], [1.07, 9.6, 5.03], [13.87, 13.68, 9.99], [0.69, 1.3, 2.82], [9.35, 0.94, 3.93], [10.88, 9.58, 3.65], [4.35, 3.68, 0.94], [6.94, 2.11, 9.66], [13.02, 5.04, 11.16], [11.2, 9.53, 8.29], [3.31, 9.99, 0.13], [5.61, 6.32, 9.32], [14.22, 9.98, 13.99], [10.5, 4.81, 7.21], [7.42, 3.89, 8.15], [3.78, 3.6, 6.53], [7.62, 4.36, 4.55], [13.61, 13.31, 5.95], [10.89, 0.39, 11.79], [8.36, 2.59, 11.42], [2.05, 4.89, 9.33], [13.83, 3.9, 0.6], [8.0, 12.18, 3.17], [1.21, 9.99, 12.03], [2.28, 2.55, 12.13]], "Te": [[9.94, 7.54, 0.36], [3.94, 3.79, 10.58], [0.97, 3.29, 5.96], [1.91, 6.57, 0.04], [9.71, 6.37, 10.66], [5.69, 6.89, 6.85], [12.7, 2.52, 5.13], [8.86, 8.67, 8.19], [4.49, 1.95, 4.69], [14.09, 6.53, 1.85], [1.43, 0.66, 9.1]]}}, "density": {"method": "The volume that VASP's r²SCAN+rVV10 gave after the learned potential's quench.", "known_error": "It was about 4% under the measured density in 32 chalcogenide glasses and films.", "g_per_cm3": 3.38}, "thermal_conductivity": {"method": "Calculated by the harmonic theory of Allen and Feldman, in r²SCAN+rVV10 without spin, by our plane-wave PAW DFT code. That relaxed the cell's atoms again at its volume, to 0.003 eV/Å, and found its force constants by perturbation theory, at 300 eV and Γ. They were interpolated to 4×4×4 wavevectors, with the long-ranged forces of the Born charges. A mode's diffusivity sums its couplings to the others by the heat flux, and we gave that sum's delta function a Gaussian's standard deviation of 0.48 meV, which is four spacings of the lower half of the modes. The modes have Bose–Einstein statistics, and the structure is frozen at every temperature. Anharmonicity, the long free paths of sound waves, any electrons' heat and a film's interfaces are left out.", "known_error": "It usually reads low, and it failed its check on changes. For about 35 chalcogenide glasses and films at room temperature, it gave a median of about 0.75 of the measured value, and 0.6 to 1.15 for eight in ten. Most bulk selenides read about 0.7, as did Ge₂Sb₂Te₅, the best-measured film, while one laboratory's films and two Te-rich glasses mostly read high. It followed the changes among bulk Ge–Ga–Se glasses, but among like tellurides it did worse than assuming none. Other temperatures are unchecked, and many such glasses soften or crystallise below 600 K.", "at_300_k_w_per_m_k": 0.125, "along_x_y_and_z_at_300_k_w_per_m_k": [0.131, 0.122, 0.121], "by_temperature_w_per_m_k": {"100 K": 0.113, "150 K": 0.119, "200 K": 0.122, "250 K": 0.124, "300 K": 0.125, "400 K": 0.125, "500 K": 0.126, "600 K": 0.126}}, "dielectric_response": {"method": "Perturbation theory in r²SCAN+rVV10 by our DFT code, on one shifted k-point, with the ions' part from the harmonic modes at Γ. One soft mode can dominate that part in a cell.", "known_error": "These weren't checked against measurements, and defect levels in a quenched cell's gap can inflate them. In 99 chalcogenide cells the electronic constant was a median 6% above that of a method in VASP, and the static one 9%. In this cell, the program warned that the k-points may be too few for this response.", "electronic_dielectric_constant": 6.43, "static_dielectric_constant": 9.97, "mean_born_charges_e": {"Ge": 2.56, "S": -0.79, "Se": -0.26, "Te": 1.14}}, "run_times": ["r²SCAN+rVV10 relaxation, perturbation theory with a field and Allen–Feldman sums in our DFT code (100 atoms): 785 s on 16 vCPUs (AMD EPYC)."]}